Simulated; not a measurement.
{"material": "amorphous Ge₄₀Se₆₀", "family": "infrared chalcogenide glasses", "design": {"base": "Ge", "second": "Se", "second_percent": 60, "third": null, "third_percent": 0, "fourth": null, "fourth_percent": 0}, "nominal_atomic_percent": {"Ge": 40.0, "Se": 60.0}, "method": "One cell of this glass, which learned potentials quenched from the melt and DFT then relaxed. One cell's values scatter about the glass's. The melts were cooled under a load, which was chosen to bring six trial glasses near their measured densities. So fast a quench leaves more disorder than a real glass has, and the composition may really crystallise or unmix. VASP then calculated the cells in r²SCAN+rVV10 at one k-point, without spin. A cell counts as relaxed if no force is over 0.15 eV/Å. A learned potential proposes how the ions follow a strain or a field, and directions in which it slides are pinned. That can leave one cell's modulus a fifth too high. The moduli are Voigt's averages, an upper bound. Neighbours are counted within 0.4 Å of the sum of their covalent radii but not across four-membered rings, and their means are over the atoms. The mean bond length averages each kind of bond's median. The formation energy is from the elements' crystals and molecules, whose runs had their own cutoff and k-meshes, with no correction. The electrons' responses are plain r²SCAN's. The spectrum is of independent electrons on a finer mesh, with the empty bands raised by HSE06's shift. Tauc's line is fitted where α is 100,000 to 400,000 per cm. The index is at 1550 nm, from that spectrum alone. The index leaves out the defects' absorption, below the Tauc gap or under 0.25 eV in r²SCAN. A nearly gapless cell's index can be a fifth from the others'.", "check_against_measurements": {"summary": "Against measurements on chalcogenide films and glasses, this method's mean error, and its root-mean-square error in a change, were: density 3% low and 4% (32 cases, and 1 with no value); Young's modulus 14% low and 20% (32 cases); index 7% high and 11% (18 cases); dielectric constant κ 4% high and 24% (8 cases, and 2 with no value); Tauc gap 22% low and 29% (27 cases). Over amorphous materials of all sorts, they were 1% high and 2% for 50 bond lengths, and 1% high and 13% for 53 coordination numbers. Between like materials the Tauc gap did no better than predicting no change. There were too few cases to judge dielectric constant κ. No formation energy or thermal conductivity was compared.", "properties": {"density": {"bar": "met", "least_change_taken_as_resolved": "10%"}, "Young's modulus": {"bar": "missed, with an error in a change of 20%, against a bar of 13% and 44% for predicting no change", "least_change_taken_as_resolved": "22%"}, "refractive index": {"bar": "missed, with an error in a change of 11%, against a bar of 3.5% and 22% for predicting no change", "least_change_taken_as_resolved": "13%"}, "mean bond length": {"bar": "missed, with an error in a change of 2.7% among films, against a bar of 2% and 22% for predicting no change", "least_change_taken_as_resolved": "4%"}, "mean coordination number": {"bar": "missed, with an error in a change of 13% (15% among films), against a bar of 10% and 69% for predicting no change", "least_change_taken_as_resolved": "17%"}}, "failed": {"Tauc gap, between like materials": "an error in a change of 29%, against a bar of 9% and 24% for predicting no change"}}, "atoms_in_the_cell": {"Ge": 40, "Se": 60}, "density_g_per_cm3": 4.531, "youngs_modulus_gpa": 25.193, "mean_coordination": 2.7, "mean_bond_length_angstrom": 2.408, "formation_energy_ev_per_atom": -0.189, "static_dielectric_constant": 14.042, "refractive_index": 2.815, "tauc_gap_ev": 1.33, "bulk_modulus_gpa": 17.387, "shear_modulus_gpa": 10.009, "electronic_dielectric_constant": 7.615, "hse06_gap_between_levels_at_gamma_ev": 1.635, "failures": [], "structure_from_the_learned_potential": {"cubic_cell_side_angstrom": 14.064, "positions_angstrom": {"Ge": [[7.811, 4.348, 1.858], [9.874, 0.074, 11.074], [6.191, 1.96, 7.471], [10.894, 10.291, 3.661], [6.432, 3.974, 9.82], [7.205, 7.261, 5.894], [7.235, 10.588, 7.83], [2.362, 7.96, 7.578], [8.573, 9.543, 13.488], [2.002, 3.055, 8.257], [7.907, 1.06, 4.457], [9.9, 3.615, 11.179], [12.671, 12.75, 3.998], [0.711, 13.315, 2.767], [1.966, 13.438, 13.383], [6.483, 10.948, 13.498], [13.658, 8.3, 1.614], [3.84, 5.42, 1.265], [4.434, 13.147, 2.601], [3.085, 10.018, 0.67], [1.405, 2.833, 12.437], [6.182, 7.71, 1.02], [2.264, 8.912, 9.827], [10.466, 7.346, 11.121], [12.99, 7.628, 4.844], [1.448, 5.911, 2.84], [2.811, 0.671, 7.441], [5.447, 7.607, 9.004], [10.176, 2.0, 0.456], [7.418, 13.49, 10.495], [0.44, 4.705, 6.216], [5.997, 12.89, 6.154], [2.233, 11.592, 7.736], [8.707, 10.743, 4.862], [10.419, 1.543, 4.284], [2.632, 2.128, 1.842], [10.288, 10.772, 10.692], [2.014, 5.047, 10.314], [9.433, 5.121, 4.418], [13.481, 9.019, 11.987]], "Se": [[2.42, 11.665, 2.87], [7.568, 12.731, 3.906], [14.015, 13.558, 0.549], [13.437, 5.064, 4.113], [5.398, 11.048, 1.59], [1.13, 13.262, 6.497], [10.623, 10.636, 13.069], [7.633, 3.016, 11.627], [1.026, 8.336, 3.561], [0.037, 10.036, 0.193], [13.65, 3.079, 7.612], [9.998, 5.209, 2.104], [10.542, 14.047, 13.407], [9.486, 11.108, 7.03], [0.032, 6.14, 0.852], [7.917, 11.036, 10.322], [6.488, 5.446, 0.169], [1.625, 1.211, 3.77], [10.87, 3.963, 13.324], [2.811, 9.865, 6.21], [8.299, 8.613, 1.608], [6.709, 9.512, 4.901], [4.394, 3.429, 2.653], [4.217, 6.534, 7.275], [7.883, 2.058, 1.2], [7.34, 4.063, 7.625], [11.495, 12.643, 10.059], [4.659, 7.339, 2.736], [2.858, 11.422, 12.669], [0.245, 6.893, 7.312], [0.81, 3.058, 0.683], [7.878, 0.318, 7.11], [4.684, 1.186, 5.744], [1.616, 7.621, 11.637], [11.976, 0.279, 5.591], [10.846, 1.905, 9.892], [3.791, 0.498, 0.479], [11.125, 12.195, 2.276], [5.593, 5.993, 10.757], [5.214, 8.788, 13.116], [10.59, 3.509, 5.679], [3.427, 3.937, 12.038], [4.563, 9.617, 9.935], [12.657, 10.665, 5.235], [13.981, 4.114, 11.216], [6.333, 13.141, 12.705], [11.435, 8.188, 2.57], [12.087, 7.107, 12.766], [11.105, 8.933, 9.464], [3.975, 12.962, 8.669], [2.659, 4.018, 6.028], [4.917, 2.144, 9.478], [10.171, 5.448, 9.705], [1.38, 0.64, 11.479], [7.66, 8.12, 8.317], [11.72, 1.843, 2.271], [9.704, 7.122, 5.603], [7.094, 4.597, 4.11], [8.284, 7.749, 11.951], [0.852, 10.78, 9.485]]}}, "structure_relaxed_by_dft": {"cubic_cell_side_angstrom": 14.096, "positions_angstrom": {"Ge": [[7.817, 4.348, 1.893], [9.86, 0.084, 11.081], [6.192, 1.906, 7.501], [10.906, 10.319, 3.656], [6.411, 3.964, 9.844], [7.285, 7.335, 5.913], [7.266, 10.707, 7.847], [2.414, 7.97, 7.589], [8.587, 9.476, 13.563], [1.951, 3.068, 8.314], [7.948, 1.068, 4.446], [9.845, 3.625, 11.203], [12.717, 12.794, 4.001], [0.723, 13.337, 2.802], [2.027, 13.435, 13.462], [6.56, 10.928, 13.616], [13.66, 8.377, 1.576], [3.738, 5.463, 1.364], [4.452, 13.187, 2.628], [3.194, 9.983, 0.686], [1.457, 2.803, 12.463], [6.182, 7.643, 1.076], [2.315, 8.898, 9.847], [10.433, 7.359, 11.115], [13.047, 7.695, 4.838], [1.406, 5.959, 2.78], [2.825, 0.679, 7.445], [5.504, 7.619, 8.975], [10.183, 2.022, 0.445], [7.38, 13.56, 10.592], [0.455, 4.726, 6.213], [5.933, 12.908, 6.063], [2.256, 11.592, 7.737], [8.74, 10.802, 4.85], [10.457, 1.583, 4.248], [2.626, 2.127, 1.874], [10.274, 10.795, 10.743], [2.032, 5.057, 10.328], [9.445, 5.181, 4.426], [13.526, 8.985, 11.939]], "Se": [[2.439, 11.709, 2.906], [7.642, 12.789, 3.826], [0.004, 13.605, 0.567], [13.479, 5.13, 4.11], [5.438, 11.056, 1.662], [1.077, 13.287, 6.61], [10.59, 10.615, 13.13], [7.587, 3.003, 11.683], [1.054, 8.394, 3.497], [0.02, 10.036, 0.076], [13.614, 3.19, 7.657], [9.998, 5.235, 2.104], [10.612, 0.04, 13.393], [9.536, 11.18, 7.024], [14.059, 6.2, 0.822], [7.908, 11.102, 10.344], [6.48, 5.4, 0.19], [1.592, 1.226, 3.797], [10.81, 4.01, 13.35], [2.814, 9.869, 6.196], [8.304, 8.576, 1.657], [6.743, 9.558, 4.88], [4.336, 3.467, 2.732], [4.28, 6.555, 7.217], [7.909, 2.019, 1.309], [7.378, 3.989, 7.674], [11.532, 12.658, 10.175], [4.692, 7.303, 2.84], [2.975, 11.45, 12.736], [0.267, 6.946, 7.277], [0.85, 3.09, 0.665], [7.843, 0.211, 7.142], [4.718, 1.215, 5.699], [1.639, 7.605, 11.668], [12.051, 0.346, 5.553], [10.807, 1.942, 9.884], [3.835, 0.538, 0.494], [11.156, 12.237, 2.276], [5.57, 5.999, 10.735], [5.185, 8.728, 13.231], [10.601, 3.563, 5.676], [3.463, 3.953, 12.062], [4.608, 9.598, 9.968], [12.686, 10.712, 5.235], [14.044, 4.035, 11.209], [6.535, 13.158, 12.93], [11.444, 8.222, 2.562], [12.149, 7.04, 12.656], [11.07, 8.964, 9.463], [4.049, 12.943, 8.593], [2.653, 3.98, 6.043], [4.878, 2.157, 9.493], [9.998, 5.468, 9.72], [1.445, 0.585, 11.548], [7.718, 8.205, 8.305], [11.755, 1.856, 2.231], [9.778, 7.174, 5.641], [7.095, 4.691, 4.128], [8.25, 7.754, 11.977], [0.901, 10.775, 9.511]]}}, "run_times": ["melt and quench on a learned NEP in LAMMPS, and an anneal on PET-MAD-S 1.6, 6 runs (100 atoms): 774 to 871 s each on 4 vCPUs (AMD EPYC, Intel Xeon).", "r²SCAN+rVV10 relaxation in VASP, 6 runs (100 atoms): 410 to 1,213 s each on 16 vCPUs (AMD EPYC, Intel Xeon).", "r²SCAN response to a field in VASP, 4 runs (100 atoms): 909 to 3,490 s each on 16 vCPUs (AMD EPYC, Intel Xeon).", "r²SCAN+rVV10 force constants in VASP, 4 runs (100 atoms): 427 to 742 s each on 16 vCPUs (AMD EPYC, Intel Xeon).", "r²SCAN+rVV10 elastic constants in VASP, 6 runs (100 atoms): 644 to 2,364 s each on 16 vCPUs (AMD EPYC, Intel Xeon).", "HSE06 levels in VASP, 4 runs (100 atoms): 181 to 262 s each on 16 vCPUs (AMD EPYC, Intel Xeon).", "r²SCAN optical spectrum in VASP, 4 runs (100 atoms): 479 to 641 s each on 16 vCPUs (AMD EPYC, Intel Xeon)."]}